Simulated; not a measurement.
{"fragment": "SiH2Cl2", "formula": "SiH2Cl2", "face": "MnP-type RhSi(011)", "about": "Part of a network of reactions for the thermal atomic layer deposition of RhSi on itself. The slab was cut from the crystal at rev-vdW-DF2's lattice (a = 5.570, b = 3.107, c = 6.393 Å), and is 7.0 Å thick, with its lowest 50% of atoms held and Si outermost. In rev-vdW-DF2 it had the lowest surface energy of 38 endings of 9 low-index faces that aren't polar, each in its smallest cell, at chemical potentials midway between those of the film's equilibria with its two neighbouring solids. In rev-vdW-DF2's tests of this slab with Cl, CO and an adatom, a finer k-mesh than the energies' moved an energy of adsorption by up to 0.02 eV (1.2%), and more held layers by 0.05 eV (3.8%), where the percentages are of those energies' mean size. The film is taken to be this form of the crystal, though it may grow in another, or be amorphous.", "method": "Plane-wave PAW DFT. rev-vdW-DF2 made the structures and vibrations, from starts that learned potentials proposed, and r²SCAN+rVV10, optB88-vdW and RPBE are single points on those structures. optB88-vdW is close kin to rev-vdW-DF2, so their agreement shows little, and RPBE has no dispersion, so it binds large fragments too weakly. A star marks what is adsorbed. Each fragment is alone in its cell on a clean face, where a film that grows is crowded and rough. Energies are electronic, with no zero-point energy unless they say so. The slab is Rh48Si48, with its lowest 48 atoms held, in a cell of 1.58 nm² by 25 Å, with a dipole correction. Its k-mesh is 2×2 shifted for structures and 2×2 shifted for energies, which are extrapolated from a Gaussian smearing of 0.2 eV. Each energy had a search for lower electronic states. rev-vdW-DF2's also tested for a magnet, and the other methods have spin only where it found one. Free molecules and solids were relaxed in rev-vdW-DF2 too, in cells and meshes of their own, and each method has one cutoff for them and the slab. Atoms count as bonded within 1.22 times the sum of their covalent radii plus 0.1 Å, and hollows of different stacking aren't told apart. Wavenumbers are with the slab held still, so by the reduced mass the stretch of a bond to one of its atoms is too low, by up to about half where that atom is much the lighter.", "search": "The learned potential PET-MAD relaxed 112 starts, which were made by bringing the free molecule down onto the face, so a form that lies behind a barrier isn't among them. It then tried 64 changes to the lowest. Another learned potential relaxed 144 more starts. DFT relaxed 5 of the proposed structures.", "known_errors": ["Against 9 binding energies of H, O and small molecules on Ru, Rh and Ir, derived from measurements, the mean absolute error was 0.33 eV (29% of the mean size) in rev-vdW-DF2, 0.49 (43%) in r²SCAN+rVV10, 0.33 (29%) in optB88-vdW and 0.29 (25%) in RPBE. In rev-vdW-DF2, all of them were too strong. RPBE's error is mostly that of NH₃ and two alkanes, which it binds too weakly or not at all. In rev-vdW-DF2, 7 differences between them of over 0.2 eV (0.61 on average) were 25% off, and 100% had the right sign. So rev-vdW-DF2 missed our pass mark (0.2 eV and 25%, with differences under 50% off and 85% right in sign). Trends between faces are barely tested. No measured case had a halogen, a precursor or a large ligand, or was on Mo or a compound.", "A random 75 early fragments were searched again, about three times as hard and from another seed. In rev-vdW-DF2 that found a state over 0.1 eV lower (3% of a mean formation energy) in 6 of them, by at most 0.8 eV. The larger ones among them had had about 50 to 65 starts on PET-MAD, where later ones have 112."], "adsorption_energy_eV": {"reaction": "SiH2Cl2(g) → SiH2Cl2*", "rev-vdW-DF2": -0.47, "r²SCAN+rVV10": -0.53, "optB88-vdW": -0.54, "RPBE": 0.22, "range": "0.76 eV, 173% of their mean size (0.07 eV without RPBE)", "signs": "differ, but only by RPBE's"}, "formation_energy_eV": {"reaction": "2 HCl(g) + SiH4(g) → SiH2Cl2* + 2 H2(g)", "rev-vdW-DF2": -2.06, "r²SCAN+rVV10": -2.19, "optB88-vdW": -2.19, "RPBE": -1.2, "range": "0.99 eV, 52% of their mean size (0.13 eV without RPBE)", "signs": "agree"}, "desorption": {"about": "Whole, by detailed balance with an ideal gas, assuming that every collision sticks with no barrier, on 15 sites a nm². It may react sooner. The adsorbate's atoms vibrate harmonically on a rigid slab, with imaginary modes and those under 50 cm⁻¹ raised to that, which understates the entropy of what is loosely bound.", "°C": [200, 300, 400], "rev-vdW-DF2_zero_point_change_on_adsorbing_eV": -0.01, "free_energy_of_adsorption_at_10_Pa_eV": {"rev-vdW-DF2": [0.68, 0.91, 1.14], "r²SCAN+rVV10": [0.63, 0.86, 1.08], "optB88-vdW": [0.61, 0.84, 1.06]}, "log10_rate_constant_per_s": {"rev-vdW-DF2": [11.2, 11.9, 12.3], "r²SCAN+rVV10": [10.6, 11.4, 11.9], "optB88-vdW": [10.4, 11.2, 11.8], "range": [0.8, 0.7, 0.5]}, "unbound_at_this_structure_or_too_weakly_bound_for_a_rate_in": ["RPBE"]}, "in_rev-vdW-DF2": {"bonded": "no bond to the slab", "bonds_to_the_slab_Å": "none, and the nearest contact is 2.02 Å", "own_bonds_Å": {"Cl1–Si2": 2.06, "Si2–H3": 1.48, "Si2–H4": 1.51, "Si2–Cl5": 2.05}, "bader_charge_e": -0.02, "bader_charges_e": {"Cl1": -0.74, "Si2": 2.7, "H3": -0.62, "H4": -0.61, "Cl5": -0.75}, "work_function_eV": {"clean": 4.84, "with_it": 4.71}, "largest_move_of_a_slab_atom_Å": 0.08, "wavenumbers_cm-1": "14 27 34 49 66 109 177 485 515 552 651 790 826 1973 2194", "poses_and_their_eV_above_it_on_the_structures_mesh": [["no bond to the slab", 0.0], ["H to 1 Rh", 0.01]], "structure_Å": "Cl1 0.00 0.00 3.15; Si2 -0.80 1.87 2.83; H3 -1.86 2.11 3.83; H4 -1.33 1.90 1.41; Cl5 0.64 3.32 3.03"}, "doubts": ["Some of these results are doubtful; see the notes after them."], "notes_on_the_results": {"doubts": ["In DFT 2 of its 5 starts didn't stay whole, and the lowest of those became SiHCl* + Cl* + H*, so this minimum may be a high and short-lived one, whose energy is no guide to how strongly the face binds it."]}, "run_times": ["a search for a fragment's poses with the learned potential PET-MAD (101 atoms): 708 s on 16 vCPUs (AMD EPYC).", "relaxations with a learned potential, and not DFT (101 atoms): 22 s on one shared H100.", "rev-vdW-DF2 relaxation of a slab, 6 runs (96 to 101 atoms): 34 to 348 s each on 16 vCPUs (AMD EPYC).", "rev-vdW-DF2 single point on a slab, with a search for lower electronic states, 3 runs (96 to 101 atoms): 30 to 227 s each on 16 vCPUs (AMD EPYC).", "r²SCAN+rVV10 single point on a slab, with a search for lower electronic states, 2 runs (96 to 101 atoms): 138 s each on 16 vCPUs (AMD EPYC).", "optB88-vdW single point on a slab, with a search for lower electronic states, 2 runs (96 to 101 atoms): 26 to 34 s each on 16 vCPUs (AMD EPYC).", "RPBE single point on a slab, with a search for lower electronic states, 2 runs (96 to 101 atoms): 19 to 29 s each on 16 vCPUs (AMD EPYC).", "rev-vdW-DF2 force constants of an adsorbate by finite differences in the DFT code (101 atoms): 849 s on 16 vCPUs (Intel Xeon)."]}